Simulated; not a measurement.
{"formula": "Y2Te3", "space_group": "C2/m", "property": "band gap under pressure", "method": {"name": "r²SCAN+rVV10, from cells of slightly less and more volume with the shape and atoms relaxed, at 0 K", "program": "dft", "known_error": "In our tests of r²SCAN on nine mostly stiff crystals without moments, the gap's dE/d ln V was on average 1.0 eV from the measured one and its dE/dP 7 meV per GPa, though a soft crystal's error per GPa can be many times that."}, "notes": ["The slopes leave out spin–orbit coupling, which can change them.", "The remaining notes are on the crystal's structure and ground state.", "Without spin–orbit coupling, a narrow gap in r²SCAN+rVV10 of a compound of Sb, Te, Hg or Tl can be too wide as well as too narrow.", "With spin–orbit coupling a gap in r²SCAN+rVV10 is usually too narrow, so it needn't be nearer the real one than the gap without."], "caution": "Some of these results are doubtful; see the notes after them.", "values": {"gap_slope_with_pressure_meV_per_GPa": -112, "gap_slope_with_log_volume_eV": 4.11, "least_direct_gap_slope_with_log_volume_eV": null, "hydrostatic_bulk_modulus_GPa": 36.7}, "structure": {"cell": {"a": 7.514, "b": 13.009, "c": 7.502, "beta": 109.52}, "sites": [["Y", "2a", 0, 0, 0], ["Y", "2d", 0, 0.5, 0.5], ["Y", "4g", 0, 0.334, 0], ["Te", "4i", 0.2488, 0, 0.7458], ["Te", "8j", 0.2493, 0.3335, 0.7486]], "relaxed_in": "r²SCAN+rVV10", "starting_structure": "a calculated one from the Alexandria database"}, "ground_state": {"method": "r²SCAN+rVV10", "program": "dft", "energy_above_hull_meV_per_atom": 0, "band_gap_eV": 0.83, "band_gap_with_spin_orbit_eV": 0.54, "magnetic_order": "none"}, "notes_on_the_results": {"notes": ["With 2% less and more volume (steps of 0.02 in ln V), and the shape and atoms relaxed, the pressure changes by +0.77 and −0.70 GPa, which is a bulk modulus of 36.7 GPa. Each 1% of volume changes a by 0.32%, b by 0.31% and c by 0.36%, and the angles too.", "The r²SCAN+rVV10 gap changes by −84 meV when squeezed and by +80 meV when stretched, so dE/d ln V is 4.11 eV and dE/dP is −112.2 meV per GPa.", "The least direct gap changes by −41 meV when squeezed and by +31 meV when stretched. Those make no single slope. The squeezed side alone gives a dE/d ln V of 2.05 eV and the stretched side 1.55, and neither counts as a result."]}, "run_times": {"this_property": ["r²SCAN+rVV10 relaxation in a fixed cell, 7 runs (10 atoms, 5×5×5 k-mesh): from 10 s (2 steps) to 17 s (4 steps) on 16 vCPUs (AMD EPYC), summing to 98 s.", "r²SCAN+rVV10 single point with band energies, 3 runs (10 atoms, bands at 25 k-points): from 4 s (80 k-points) to 9 s (4×4×4 k-mesh) on 16 vCPUs (AMD EPYC), summing to 20 s.", "Together these used 31 vCPU-minutes."]}}